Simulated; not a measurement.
{"formula": "Rh2MnIn", "space_group": "P4/mmm", "property": "relaxed structure and formation energy", "method": {"name": "r²SCAN", "program": "dft", "known_error": "On magnetic metals in our tests, it missed measured formation enthalpies by 0.08 eV per atom and volumes by 2% on average. Its competing phases and elements may have used any of our builds. Put on one zero, their energies agreed within 0.13 meV per atom in nine of ten, but about one magnetic run in fifty ended in another state."}, "notes": ["A learned potential took the relaxation's first steps, and DFT finished it. No distortion of lower symmetry was looked for, except any that an order of spins or orbitals brings, so the crystal may be unstable against one.", "The hull is built from a list of measured and predicted phases of these elements, in the same method. Most of those were relaxed by a learned potential and then loosely by DFT, which in a few left the potential's cell as it was.", "In our tests the cohesive energies of 22 transition metals missed by 0.4 eV per atom on average, and a compound carries its elements' errors in proportion.", "The states at the Fermi level are averaged over about 0.1 eV.", "r²SCAN can give a metal moments that are too large, or that the real one lacks, and can choose the wrong order."], "caution": "Some of these results are doubtful; see the notes after them.", "structure": {"cell": {"a": 3.129, "c": 6.233}, "sites": [["Rh", "2g", 0, 0, 0.2388], ["Mn", "1c", 0.5, 0.5, 0], ["In", "1d", 0.5, 0.5, 0.5]], "relaxed_in": "r²SCAN", "before_relaxation": {"source": "a calculated one from the Open Quantum Materials Database", "space_group": "P4/mmm", "cell": {"a": 3.141, "c": 6.29}, "sites": [["Rh", "2g", 0, 0, 0.2333], ["Mn", "1c", 0.5, 0.5, 0], ["In", "1d", 0.5, 0.5, 0.5]]}}, "values": {"formation_energy_eV_per_atom": -0.498, "energy_above_hull_meV_per_atom": 27, "cohesive_energy_eV_per_atom": 4.63, "band_gap_eV": 0.0, "states_at_fermi_level_per_eV_per_atom": 0.27, "unenhanced_sommerfeld_coefficient_mJ_per_K2_per_mol_of_atoms": 0.64, "density_g_per_cm3": 10.22, "volume_Å3_per_atom": 15.26, "magnetic_order": "ferromagnetic", "kind_of_order_is_decided_in_this_method": false, "net_moment_μB_per_formula_unit": 4.68, "dimensions_of_bonding": 3, "is_polar": false, "nearest_neighbours_Å": {"Rh–Mn": 2.67, "Rh–In": 2.75}, "neighbours": {"Rh": "4 Mn at 2.67 Å, 4 In at 2.75 Å and 5 Rh (1 at 2.98 and 4 at 3.13 Å)", "Mn": "8 Rh at 2.67 Å, 2 In at 3.12 Å and 4 Mn at 3.13 Å", "In": "8 Rh at 2.75 Å, 2 Mn at 3.12 Å and 4 In at 3.13 Å"}, "lowest_mixture_of_other_formulas": [{"formula": "MnRh3In2", "space_group": "P-3m1", "share_of_atoms": 0.75, "formation_energy_eV_per_atom": -0.541, "structure_is_by_analogy": true}, {"formula": "MnRh", "space_group": "Pm-3m", "share_of_atoms": 0.25, "formation_energy_eV_per_atom": -0.42, "structure_is_from": "the Materials Project"}], "energy_above_that_mixture_meV_per_atom": 13}, "notes_on_the_results": {"notes": ["The formation energy is relative to fcc Rh, antiferromagnetic δ-Mn (lower in r²SCAN than its usual form) and tetragonal In.", "The crystal lies 27 meV per atom above another structure of this formula, one from the Materials Project in space group Fm-3m. That structure has a formation energy of −0.525 eV per atom and 15.3 Å³ per atom, and is listed with 4 atoms in its primitive cell. On its own mesh of k-points, that structure's gap is zero in r²SCAN.", "The magnetic order is undecided, since the lowest states are too close to rank with confidence."]}, "run_times": {"relaxation_and_ground_state": ["The learned potential PET-OMat, first guess at the structure, which DFT may not use (4 atoms): 8 s on 4 vCPUs (AMD EPYC).", "r²SCAN single point, 9 runs (spin-polarised): from 6 s (4 atoms, 512 k-points, light settings) to 18 s (8 atoms, 256 k-points, light settings) on 4 vCPUs, summing to 1.7 min.", "r²SCAN single point, 3 runs (spin-polarised): from 11 s (16 atoms, 128 k-points, light settings) to 65 s (16 atoms, 900 k-points) on 16 vCPUs (Intel Xeon), summing to 92 s.", "r²SCAN relaxation (4 atoms, 576 k-points, spin-polarised, 5 steps): 18 s on 4 vCPUs (Intel Xeon).", "r²SCAN relaxation, 4 runs (spin-polarised): from 13 s (8 atoms, 288 k-points, 5 steps) to 22 s (4 atoms, 3,600 k-points, 6 steps) on 16 vCPUs, summing to 65 s.", "r²SCAN single point with band energies (4 atoms, 3,600 k-points, bands at 306 k-points, spin-polarised): 20 s on 16 vCPUs (Intel Xeon).", "Together these used 56 vCPU-minutes."]}}